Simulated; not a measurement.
{"formula": "GaN", "crystal": "GaN", "space_group": "P6_3mc", "property": "how much a point defect lowers the lattice thermal conductivity", "of": {"defect": "a vacancy on N's site", "site": "2b (0.3333, 0.6667, 0.3768)", "charge": 3, "unpaired_electrons": 0, "masses_amu": {"N": 14.0}, "1e20_per_cm3_as_percent_of_the_atoms": 0.11}, "series": ["Defects on N's site in GaN, at a charge of +3, as scatterers of heat", "A vacancy on N's site in GaN, at each charge, as a scatterer of heat", "A vacancy on N's site in different crystals, at a charge of +3, as a scatterer of heat"], "method": {"programs": "VASP 6.6.1 for the forces, phono3py 4.13 for three-phonon scattering and the Boltzmann equation, FourPhonon 1.3 for four-phonon scattering, and our own scripts for the sum over the three lowest branches, isotope scattering (by Tamura's formula), relaxations, force constants and T-matrix", "steps": ["The defect was relaxed in r²SCAN from only 3 starting structures, which ended within 0.01 eV of each other, and the lowest was kept, so a lower structure may have been missed. Its charge and spin were chosen to give a closed shell, and we haven't checked that this charge is the stable one at any Fermi level.", "It was relaxed in r²SCAN in supercells of 72 and 192 sites, and from r²SCAN's structure in HSE06 and in PBEsol in 72, each at that method's own lattice constants, in a uniform background charge. Since one k-point can distort a defect in the small supercell, r²SCAN relaxed it there with 3 symmetric ones, and the force that one alone then leaves was taken out of the other two methods' relaxations. Its distances and stretching constants are given for the large supercell in r²SCAN, and for the small one in the other two.", "In each of those, force constants were calculated for the first neighbours of the vacant site, and for any far-moved or spin-bearing atoms and their neighbours, by moves of ±0.02 Å, with symmetry used for equivalent atoms. In r²SCAN's small supercell that was done for the nearest 17 atoms, out to about the second neighbours, and every method takes the outer ones' part from there. HSE06 and PBEsol take the change from the small supercell to the large one from r²SCAN. Further out, to about 9 Å, the change in the force constants comes from the defect's strain and the pure crystal's third-order constants.", "Each phonon's rate of scattering is the T-matrix's, which holds to all orders for one defect in an endless crystal (after Mingo and others, 2010). It's averaged over the defect's orientations, multiplied by the concentration, and added to the phonon's other rates. A rate that is given for a frequency is a weighted mean over the phonons within about 12% of it, each scaled to it as the fourth power (or within about 20% and as the square, for the pure crystal's). So near a sharp resonance it can be far from the rate at that very frequency. Mass and bonds interfere, so their separate parts don't add up to the whole. A resonance here is a frequency at which one scattering channel's phase shift rises through an odd multiple of π/2, where that channel scatters as strongly as it can. It may be sharp or very broad, and is counted only if the shift goes on by at least 0.1π before it falls back. The shifts are found with the crystal's spectrum smoothed over about 0.2% of its highest frequency, so a resonance that needs a sharper feature of that spectrum, such as a flat band's edge, isn't counted. In 200 tests on coarser grids of frequencies and wavevectors, 96% gave the same result within 3%. In the others the lowest resonance moved by up to 60%, or was found on only one grid.", "The pure crystal was relaxed in each method, at 0 K and with no thermal expansion. HSE06's was relaxed in r²SCAN with the hybrid's change in the forces and stress added, as found in a supercell of 72 atoms.", "Its harmonic force constants come from moving each atom by ±0.02 Å, in r²SCAN in a supercell of 192 atoms. HSE06's and PBEsol's are those, plus the method's own difference from r²SCAN in 72 atoms. Each supercell has one k-point, away from Γ, and a cutoff of 420 eV. The dipoles' long-range part has VASP's Born charges in PBEsol, and the electronic permittivity in r²SCAN from our DFT code. It's multiplied by 1.05 in HSE06 and 0.91 in PBEsol, as fitted to their distant force constants.", "Its third- and fourth-order constants were fitted to the forces in small, randomly shaken supercells, in r²SCAN and in PBEsol. HSE06 has no fit of its own. It takes r²SCAN's, with the third order multiplied by 0.99, the ratio of the two methods' cubic forces in one shaken supercell.", "The conductivity is the lattice's alone, with three-phonon, four-phonon and natural isotope scattering, and is a mean over directions unless one is named. Relaxation times were summed over a mesh of 10,935 wavevectors, except in the three lowest branches, which our own script summed over 6,000 distinct ones that crowd towards Γ. There the three- and four-phonon rates are interpolated, with the three-phonon ones near Γ calculated on meshes two and four times as fine. For longer waves than were calculated, both are taken to fall as the square of the frequency. What the full solution of the Boltzmann equation adds to the relaxation times' result was taken from a mesh of 2,025 wavevectors, and the tunnelling between branches was added."], "known_error": "This method missed our pass mark against measurements at 300 K. For 11 impurities that give few free carriers, r²SCAN's added thermal resistivity is typically off by a factor of 1.6, either way, where the mark was 1.5. The worst three are off by 2.5 to 3, and the conductivity itself typically by 22%. Of 21 pairs of their samples that differ clearly, 15 are in the right order. A twelfth impurity gave no result. It's much worse for dopants that give free carriers. For five in Si, 3C-SiC and GaN, the measured added resistivity is typically four times r²SCAN's, and can be far more, probably because the carriers' own scattering is left out. So these values aren't those of a crystal with that many free carriers. The change in the force constants is cut off beyond the nearest atoms, in every method alike. Against r²SCAN's own forces for a frozen sound wave, on ten dopants, that put the bonds' part of the scattering off by about 10% in the middle of the acoustic band, and by a typical factor of 1.5 (2.7 at worst) at the lowest frequencies tested, either way. Against published calculations of 12 defects, r²SCAN's added resistivity is within 40% for nine. For three shallow dopants it's about two to four times smaller than theirs, which we haven't explained."}, "results": {"r²SCAN": {"mean_conductivity_at_300_K_without_free_carriers_W_per_m_K": {"pure": 236, "1e17 per cm³": 236, "1e18 per cm³": 229, "1e19 per cm³": 188, "1e20 per cm³": 90.6, "1e21 per cm³": 28.8}, "defects_per_cm3_that_lower_it_by": {"a tenth": 3.9e+18, "half": 5.3e+19}, "with_1e20_defects_per_cm3": {"fall_at_300_K_percent": 62, "added_thermal_resistivity_at_300_K_m_K_per_kW": 6.8, "other_conductivities_W_per_m_K": {"across c, at 300 K": {"pure": 234, "with_defects": 90.0}, "along c, at 300 K": {"pure": 241, "with_defects": 91.7}, "at 200 K": {"pure": 388, "with_defects": 123}, "at 400 K": {"pure": 169, "with_defects": 73.7}, "at 600 K": {"pure": 106, "with_defects": 55.2}, "with boundaries that limit free paths to 20 nm, at 300 K": {"pure": 21.3, "with_defects": 14.7}, "with boundaries that limit free paths to 100 nm, at 300 K": {"pure": 61.5, "with_defects": 29.7}, "with boundaries that limit free paths to 1000 nm, at 300 K": {"pure": 147, "with_defects": 52.0}}, "below_which_half_of_the_heat_is_carried_by_relaxation_times_at_300_K": {"frequency_THz": {"pure": 3.5}, "free_path_nm": {"pure": 350}}, "mean_scattering_rates_of_phonons_at_300_K_per_ns": {"1 THz": {"by_the_defects": 0.26, "in_the_pure_crystal": 1.3}, "1.5 THz": {"by_the_defects": 1.5, "in_the_pure_crystal": 2.2}, "2 THz": {"by_the_defects": 5.2, "in_the_pure_crystal": 3.9}, "3 THz": {"by_the_defects": 65, "in_the_pure_crystal": 12}, "4 THz": {"by_the_defects": 130, "in_the_pure_crystal": 30}, "6 THz": {"by_the_defects": 78, "in_the_pure_crystal": 27}}}, "lowest_resonance": {"frequency_THz": 3.3}, "the_neighbours_of_the_empty_site": [{"to": "3 Ga", "distance_Å": 2.35}, {"to": "1 Ga", "distance_Å": 2.44}], "N's_neighbours_in_the_pure_crystal": [{"to": "4 Ga", "distance_Å": 1.95, "stretching_constant_eV_per_Å2": 8.2}]}, "HSE06": {"mean_conductivity_at_300_K_without_free_carriers_W_per_m_K": {"pure": 234, "1e17 per cm³": 234, "1e18 per cm³": 228, "1e19 per cm³": 189, "1e20 per cm³": 93.3, "1e21 per cm³": 30.5}, "defects_per_cm3_that_lower_it_by": {"a tenth": 4.2e+18, "half": 5.7e+19}, "with_1e20_defects_per_cm3": {"fall_at_300_K_percent": 60, "added_thermal_resistivity_at_300_K_m_K_per_kW": 6.5, "other_conductivities_W_per_m_K": {"across c, at 300 K": {"pure": 235, "with_defects": 93.4}, "along c, at 300 K": {"pure": 234, "with_defects": 93.0}, "at 200 K": {"pure": 390, "with_defects": 128}, "at 400 K": {"pure": 167, "with_defects": 75.3}, "at 600 K": {"pure": 104, "with_defects": 55.8}, "with boundaries that limit free paths to 20 nm, at 300 K": {"pure": 21.5, "with_defects": 14.7}, "with boundaries that limit free paths to 100 nm, at 300 K": {"pure": 60.9, "with_defects": 29.3}, "with boundaries that limit free paths to 1000 nm, at 300 K": {"pure": 144, "with_defects": 51.7}}, "below_which_half_of_the_heat_is_carried_by_relaxation_times_at_300_K": {"frequency_THz": {"pure": 3.4}, "free_path_nm": {"pure": 370}}, "mean_scattering_rates_of_phonons_at_300_K_per_ns": {"1 THz": {"by_the_defects": 0.25, "in_the_pure_crystal": 1.2}, "1.5 THz": {"by_the_defects": 1.3, "in_the_pure_crystal": 2.1}, "2 THz": {"by_the_defects": 4.7, "in_the_pure_crystal": 3.9}, "3 THz": {"by_the_defects": 51, "in_the_pure_crystal": 12}, "4 THz": {"by_the_defects": 130, "in_the_pure_crystal": 30}, "6 THz": {"by_the_defects": 85, "in_the_pure_crystal": 29}}}, "lowest_resonance": {"frequency_THz": 3.4}, "the_neighbours_of_the_empty_site": [{"to": "3 Ga", "distance_Å": 2.33}, {"to": "1 Ga", "distance_Å": 2.44}], "N's_neighbours_in_the_pure_crystal": [{"to": "3 Ga", "distance_Å": 1.94, "stretching_constant_eV_per_Å2": 8.1}, {"to": "1 Ga", "distance_Å": 1.95, "stretching_constant_eV_per_Å2": 7.6}]}, "PBEsol": {"mean_conductivity_at_300_K_without_free_carriers_W_per_m_K": {"pure": 221, "1e17 per cm³": 220, "1e18 per cm³": 214, "1e19 per cm³": 178, "1e20 per cm³": 87.7, "1e21 per cm³": 28.3}, "defects_per_cm3_that_lower_it_by": {"a tenth": 4.1e+18, "half": 5.7e+19}, "with_1e20_defects_per_cm3": {"fall_at_300_K_percent": 60, "added_thermal_resistivity_at_300_K_m_K_per_kW": 6.9, "other_conductivities_W_per_m_K": {"across c, at 300 K": {"pure": 220, "with_defects": 87.3}, "along c, at 300 K": {"pure": 223, "with_defects": 88.6}, "at 200 K": {"pure": 367, "with_defects": 120}, "at 400 K": {"pure": 157, "with_defects": 71.0}, "at 600 K": {"pure": 97.0, "with_defects": 52.5}, "with boundaries that limit free paths to 20 nm, at 300 K": {"pure": 20.6, "with_defects": 14.3}, "with boundaries that limit free paths to 100 nm, at 300 K": {"pure": 58.6, "with_defects": 28.8}, "with boundaries that limit free paths to 1000 nm, at 300 K": {"pure": 138, "with_defects": 50.4}}, "below_which_half_of_the_heat_is_carried_by_relaxation_times_at_300_K": {"frequency_THz": {"pure": 3.4}, "free_path_nm": {"pure": 350}}, "mean_scattering_rates_of_phonons_at_300_K_per_ns": {"1 THz": {"by_the_defects": 0.28, "in_the_pure_crystal": 1.3}, "1.5 THz": {"by_the_defects": 1.5, "in_the_pure_crystal": 2.4}, "2 THz": {"by_the_defects": 5.7, "in_the_pure_crystal": 4.1}, "3 THz": {"by_the_defects": 79, "in_the_pure_crystal": 13}, "4 THz": {"by_the_defects": 120, "in_the_pure_crystal": 33}, "6 THz": {"by_the_defects": 74, "in_the_pure_crystal": 29}}}, "lowest_resonance": {"frequency_THz": 3.2}, "the_neighbours_of_the_empty_site": [{"to": "3 Ga", "distance_Å": 2.31}, {"to": "1 Ga", "distance_Å": 2.4}], "N's_neighbours_in_the_pure_crystal": [{"to": "4 Ga", "distance_Å": 1.95, "stretching_constant_eV_per_Å2": 7.9}]}}, "agreement": "At 300 K, 1e20 of these defects per cm³ lower the mean conductivity by 62% in r²SCAN, 60% in HSE06 and 60% in PBEsol. So the methods agree closely on the added resistivity, whose largest value is 1.06 times the smallest. The lowest resonance is at 3.3 THz in r²SCAN, 3.4 THz in HSE06 and 3.2 THz in PBEsol.", "structure": {"host": {"cell_in_Å": {"r²SCAN": {"a": 3.189, "c": 5.193}, "HSE06": {"a": 3.184, "c": 5.18}, "PBEsol": {"a": 3.181, "c": 5.182}}, "sites_in_r²SCAN": [["Ga", "2b", 0.3333, 0.6667, 0.0], ["N", "2b", 0.3333, 0.6667, 0.3768]], "starting_structure": "a calculated one from the Materials Project"}, "nearby_atoms_in_r²SCAN_in_Å_from_the_empty_site_with_x_along_a_and_y_in_the_plane_of_a_and_b": [["Ga", 1.92, -1.11, 0.77], ["Ga", 0.0, 2.22, 0.77], ["Ga", -1.92, -1.11, 0.77], ["Ga", 0.0, 0.0, -2.44], ["N", 1.6, -0.92, 2.6], ["N", -1.61, 2.76, -0.01], ["N", 0.0, 1.85, 2.6], ["N", 3.19, 0.01, -0.01], ["N", 1.61, 2.76, -0.01], ["N", -1.6, -0.92, 2.6], ["N", 1.62, -0.93, -2.6], ["N", 0.0, 1.87, -2.6], ["N", 1.58, -2.78, -0.02], ["N", -3.2, 0.01, -0.01], ["N", -1.61, -0.93, -2.6], ["N", -1.58, -2.78, -0.01], ["Ga", 0.0, 0.0, 3.24]]}, "notes": {"on all the methods": ["These values are for this defect alone, spread at random, with no clusters or precipitates. The higher concentrations may be far more than the crystal can dissolve.", "A charged defect comes with free carriers or with other defects that balance its charge, and their own scattering is left out, as is any heat that carriers conduct. For a shallow dopant, the free carriers can scatter more than the dopant does.", "The charge's pull on the ions is included only within the supercell. In 16 tests in r²SCAN, carrying it on to 11 Å by Coulomb's law typically raised the added resistivity by about 10% (from −4 to +21%), so it's probably a little low here, unless other charges screen that pull. The rates at the lowest frequencies typically rose by half, and at most nearly threefold, while some others fell. In 56 more tests it moved the lowest resonance by over 10% in about a tenth, and at most by a factor of two.", "Spin–orbit coupling is left out.", "In r²SCAN, the added resistivity at 1e20 per cm³ changes by 1.8% without the finest mesh of wavevectors, by relaxation times, and by 1.3% if the second neighbours' own force constants come from the strain alone.", "The pure crystal's own force constants and scattering rates were calculated once beforehand, in 599 core-hours, which the runs below leave out.", "VASP prints its BRMIX warning once in a charged cell's first, rough run, since that starts from neutral atoms' density. That one is harmless."]}, "run_times": ["r²SCAN relaxation in VASP, 8 runs (71 to 191 atoms): 256 to 1,815 s each on 32 vCPUs (AMD EPYC, Intel Xeon).", "r²SCAN relaxation in VASP (71 atoms): 122 s on 16 vCPUs (Intel Xeon).", "r²SCAN force constants in VASP, 2 runs (71 atoms): 1,571 to 2,347 s each on 16 vCPUs (AMD EPYC).", "the change in the force constants, and the supercell's stability, 4 runs: 1 to 2 s each on 4 vCPUs (AMD EPYC, Intel Xeon).", "r²SCAN force constants in VASP, 5 runs (191 atoms): 2,421 to 5,809 s each on 32 vCPUs (AMD EPYC, Intel Xeon).", "the T-matrix, and the Boltzmann equation in phono3py, 3 runs: 183 to 246 s each on 16 vCPUs (Intel Xeon).", "the scattering's phase shifts, for any resonances, 3 runs: 70 to 73 s each on 16 vCPUs (AMD EPYC).", "HSE06 relaxation in VASP (71 atoms): 748 s on 32 vCPUs (Intel Xeon).", "HSE06 force constants in VASP, 5 runs (71 atoms): 1,353 to 3,115 s each on 32 vCPUs (AMD EPYC).", "PBEsol relaxation in VASP (71 atoms): 174 s on 16 vCPUs (AMD EPYC).", "PBEsol force constants in VASP (71 atoms): 1,875 s on 16 vCPUs (AMD EPYC)."]}